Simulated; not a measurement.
{"material": "bilayer Cu₂Te", "family": "van der Waals bilayers", "design": {"layer": "Cu2Te"}, "method": "The DFT code. r²SCAN+rVV10 with PAW at 500 eV (700 eV for the lattice) and 0.1 eV of Gaussian smearing, on two layers in about 14 Å or more of vacuum. The lattice and atoms are relaxed, and again with the layers pressed up to 1.2 Å closer, and the lower minimum is kept. Then one layer is moved in steps of 0.1 to 0.25 Å, and the planes of atoms are nudged. Band gaps are found on a k-mesh, where any spin–orbit shift is r²SCAN's, and any shift to HSE06 is interpolated from a mesh that may be coarser.", "check_against_measurements": {"summary": "Against the shear modes of few-layer graphene, hBN and 18 stacks of chalcogenides, measured by Raman scattering or pump and probe, the mean shear stiffness was 38% off in a change between two of them, and it met the check's bar only without Bi₂Te₃ (Zhao et al., 2014), which had been set aside beforehand. It was too low in every case, and by 26 to 62% in the tellurides, among them MnBi₂Te₄ (Bartram et al., 2022), the only magnet or ternary, and one crystal's softer direction was threefold off (Froehlicher et al., 2017). Against breathing modes the normal stiffness was too low in 17 of 20 crystals, and most of its error is from Bi₂Te₃ and MnBi₂Te₄, whose measurements others contradict. The gap was 0.15 Å wider on average than 26 bulk crystals' (Crystallography Open Database), or 0.08 Å without the four whose outermost atoms are pnictogens. The work of separation missed its bar, and at 0.19 J/m² off in a change did no better than predicting none.", "properties": {"shear stiffness": {"bar": "met", "least_change_taken_as_resolved": "40%"}, "normal stiffness": {"bar": "missed, with an error in a change of 76% on all 20 crystals, against a bar of 28%, and 104% for predicting no change", "least_change_taken_as_resolved": "80%"}, "gap between the layers": {"bar": "missed, with an error in a change of 0.33 Å, against a bar of 0.15, and 0.64 for predicting no change", "least_change_taken_as_resolved": "0.35 Å"}}, "failed": {"work of separation": "an error in a change of 0.19 J/m², against a bar of 0.10 and 0.19 for predicting no change"}}, "no_result": "The stack has no clear minimum of energy near its relaxed structure.", "run_times": ["r²SCAN+rVV10 relaxation of the lattice in the DFT code, 2 runs (12 atoms): 64 to 123 s each on 16 vCPUs (AMD EPYC).", "r²SCAN+rVV10 relaxation (12 atoms): 7 s on 16 vCPUs (AMD EPYC).", "r²SCAN+rVV10 relaxation, 2 runs (6 atoms): 19 s each on 4 vCPUs (AMD EPYC).", "r²SCAN+rVV10 single points, 6 runs (12 atoms): 63 to 517 s each on 16 vCPUs (AMD EPYC, Intel Xeon)."]}